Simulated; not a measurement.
{"formula": "Cu3RuF8", "space_group": "P2_1", "property": "relaxed structure and formation energy", "method": {"name": "r²SCAN+U (U = 3 eV on Cu)", "program": "dft", "known_error": "On oxides, oxysalts and halides of mono- and divalent Cu in our tests, each left out of the fit of its elements' energies, it missed measured formation enthalpies by 0.02 eV per atom on average. Its competing phases and elements may have used any of our builds. Put on one zero, their energies agreed within 0.13 meV per atom in nine of ten, but about one magnetic run in fifty ended in another state."}, "notes": ["A learned potential took the relaxation's first steps, and DFT finished it. No distortion of lower symmetry was looked for, except any that an order of spins or orbitals brings, so the crystal may be unstable against one.", "The hull is built from a list of measured and predicted phases of these elements, in the same method. Most of those were relaxed by a learned potential and then loosely by DFT, which in a few left the potential's cell as it was.", "The energies of the metals with a U, and of O₂, F₂ and Cl₂, each have a shift that is fitted to measured formation enthalpies.", "The states at the Fermi level are averaged over about 0.1 eV.", "A label such as Cu1 counts that element's sites, in the structure's order.", "The formation energy is relative to Cu's fitted energy, hcp Ru and F₂'s fitted energy.", "Our list of phases has no other structure of this formula, so none was compared.", "The calculation leaves out spin–orbit coupling, which is strong on Ru, and can change or remove the moments, and with them the order and any gap.", "r²SCAN+U can choose the wrong magnetic order, or give one to a crystal that really has none.", "With a U, an order of the d orbitals can distort a crystal far more than it really does."], "caution": "Some of these results are doubtful; see the notes after them.", "values": {"formation_energy_eV_per_atom": -1.734, "energy_above_hull_meV_per_atom": 92, "band_gap_eV": 0.0, "states_at_fermi_level_per_eV_per_atom": 0.31, "unenhanced_sommerfeld_coefficient_mJ_per_K2_per_mol_of_atoms": 0.74, "density_g_per_cm3": 4.95, "volume_Å3_per_atom": 12.4, "magnetic_order": "ferromagnetic", "kind_of_order_is_decided_in_this_method": false, "net_moment_μB_per_formula_unit": 3.0, "dimensions_of_bonding": 3, "is_polar": true, "nearest_neighbours_Å": {"Cu–F": 1.9, "Ru–F": 1.96}, "neighbours": {"Cu1": "6 F at 1.96 to 2.47 Å [CuF₆ octahedron, uneven bonds, angles 72 to 101°]", "Cu2": "6 F (4 at 1.90 to 2.00 and 2 at 2.28 to 2.31 Å) [CuF₆ octahedron, uneven bonds, angles 75 to 104°]", "Cu3": "6 F (5 at 1.98 to 2.28 and 1 at 2.60 Å) [CuF₆ octahedron, uneven bonds, angles 67 to 101°]", "Ru": "6 F at 1.96 to 2.01 Å [RuF₆ octahedron, angles 82 to 98°]", "F1 and F8": "2 Cu (1 at 1.96 to 1.98 and 1 at 2.47 to 2.60 Å) and 1 Ru at 1.96 to 1.97 Å", "F2 and F6": "1 Ru at 1.99 to 2.00 Å and 2 Cu (1 at 2.00 to 2.02 and 1 at 2.28 to 2.31 Å)", "F3": "2 Cu at 1.99 and 2.16 Å and 1 Ru at 2.01 Å", "F4": "3 Cu (1 at 1.90, 1 at 2.00 and 1 at 2.21 Å)", "F5": "3 Cu (1 at 1.92, 1 at 1.97 and 1 at 2.21 Å, the nearest two 105° apart)", "F7": "2 Cu at 2.00 and 2.28 Å and 1 Ru at 2.01 Å"}, "shortest_distances_of_other_pairs_Å": {"Cu–Cu": 3.05, "Cu–Ru": 3.18}, "lowest_mixture_of_other_formulas": [{"formula": "CuF2", "space_group": "P2_1/c", "share_of_atoms": 0.625, "formation_energy_eV_per_atom": -1.878, "structure_is_from": "the Materials Project"}, {"formula": "CuRuF6", "space_group": "P-1", "share_of_atoms": 0.333, "formation_energy_eV_per_atom": -1.959, "structure_is_from": "OQMD"}, {"formula": "Ru", "share_of_atoms": 0.042}], "energy_above_that_mixture_meV_per_atom": 92}, "structure": {"cell": {"a": 4.524, "b": 10.306, "c": 6.386, "beta": 90.75}, "sites": [["Cu", "2a", 0.2173, 0, 0.2538], ["Cu", "2a", 0.2517, 0.7344, 0.0299], ["Cu", "2a", 0.2774, 0.4617, 0.2157], ["Ru", "2a", 0.2544, 0.7351, 0.532], ["F", "2a", 0.0043, 0.5786, 0.5174], ["F", "2a", 0.0186, 0.8283, 0.3117], ["F", "2a", 0.0358, 0.8039, 0.7804], ["F", "2a", 0.0504, 0.5726, 0.014], ["F", "2a", 0.4447, 0.8998, 0.048], ["F", "2a", 0.461, 0.664, 0.2835], ["F", "2a", 0.4916, 0.1515, 0.245], ["F", "2a", 0.4926, 0.8944, 0.5427]], "relaxed_in": "r²SCAN+U (U = 3 eV on Cu)", "before_relaxation": {"source": "a calculated one from the Alexandria database", "space_group": "C222", "cell": {"a": 5.445, "b": 9.642, "c": 6.41}, "sites": [["Cu", "2a", 0, 0, 0], ["Cu", "4k", 0.25, 0.25, 0.766], ["Ru", "2d", 0, 0, 0.5], ["F", "4g", 0, 0.2022, 0], ["F", "4h", 0, 0.2074, 0.5], ["F", "8l", 0.2437, 0.0148, 0.7287]]}}, "notes_on_the_results": {"notes": ["The crystal's relaxation began in space group C222 with 12 atoms in the primitive cell, and didn't keep that symmetry.", "Through their 6 F, Cu1 and Cu3 each share edges with 1 Cu and 1 Ru, and corners with 6 Cu (Cu–F–Cu 118 to 133°) and 2 Ru. Through its 6 F, Cu2 shares edges with 2 Cu and 2 Ru, and corners with 4 Cu (Cu–F–Cu 118 to 130°). Through its 6 F, Ru shares edges with 4 Cu, and corners with 4 Cu.", "The magnetic order is undecided, since an order that lay near or below parallel spins in rougher runs has no final run on this structure.", "Occupations of the d shells' natural orbitals, out of 1 for each spin, with U = 3 eV on Cu: Cu2, majority 1.00 × 3, 0.99 × 2 and minority 1.00 × 3, 0.99, 0.32; Cu1, majority 1.00 × 3, 0.99 × 2 and minority 1.00 × 3, 0.99, 0.41; Cu3, majority 1.00 × 4, 0.99 and minority 1.00 × 2, 0.99 × 2, 0.74.", "The electrons with a U may settle in several states, and this is the lowest that a search found in this cell. The orbitals with a U have less symmetry than the starting structure, and the atoms were free to follow.", "Any gap is under 0.05 eV. Its Fermi level lies about 0.2 eV above a gap of about 0.3 eV, with 2 electrons between them for every 24 atoms.", "The crystal comes out as a metal with its U, which suits insulators: a U favours moments, and an order of charges or orbitals that would open a gap can be missed."]}, "run_times": {"relaxation_and_ground_state": ["The learned potential PET-MAD, first guess at the structure, which DFT may not use (12 atoms): 15 s on 4 vCPUs (AMD EPYC).", "r²SCAN+U single point, 12 runs (12 atoms): from 18 s (180 k-points, light settings) to 39 s (216 k-points, spin-polarised, light settings) on 4 vCPUs, summing to 5.8 min.", "r²SCAN+U single point, 61 runs (spin-polarised): from 11 s (12 atoms, 180 k-points, light settings) to 5.3 min (48 atoms, 144 k-points) on 16 vCPUs (AMD EPYC), summing to 57 min.", "r²SCAN+U search for the lowest filling of the orbitals, 3 runs (spin-polarised, light settings): from 97 s (12 atoms, 3×3×3 k-mesh) to 2.7 min (48 atoms, 6 k-points) on 4 vCPUs (AMD EPYC), summing to 6.0 min.", "r²SCAN+U relaxation, 20 runs (spin-polarised): from 27 s (12 atoms, 240 k-points, 6 steps) to 20 min (48 atoms, 150 k-points, 39 steps) on 16 vCPUs, summing to 71 min.", "r²SCAN+U single point with band energies, 2 runs (24 atoms, 288 k-points, spin-polarised): 92 s (bands at 30 k-points) and 3.1 min (bands at 255 k-points) on 16 vCPUs (AMD EPYC).", "Together these used 36 vCPU-hours."]}}